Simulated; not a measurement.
{"formula": "CeNi2As2", "space_group": "I4/mmm", "property": "Bader charges", "method": {"name": "r²SCAN, with Bader's analysis of the density", "program": "our DFT code", "known_error": "In our tests on over 100 crystals, our DFT code's and VASP's mean charges of an element differed by 0.01 e in the median, and by about 0.3 e at most, in perchlorates, where our DFT code's match a calculation with all the electrons."}, "notes": ["A Bader charge is not an oxidation state: in a salt it's usually smaller, and in an alloy it also counts how the atoms share the space.", "Our own script averages the atoms' charges, and gives any maximum of the density on a bond between two like atoms of a non-metal or metalloid to those atoms.", "Electrons between the atoms, as in an electride, count as an atom's unless the density has a maximum there.", "The remaining notes are on the crystal's structure and ground state.", "A real form can lie above another if it is made at high pressure or temperature. DFT can also misrank two forms, as r²SCAN puts rutile above anatase, and hcp Co above bcc.", "r²SCAN leaves the 4f electron of trivalent Ce at the Fermi level, which can make an insulator a metal. A partly filled 4f shell has several states in r²SCAN, and a calculation can end in one that is up to 0.1 eV per atom above the lowest.", "r²SCAN can give a metal moments that are too large, or that the real one lacks, and can choose the wrong order."], "caution": "The crystal's structure or ground state is in some doubt; see the notes after the results.", "structure": {"cell": {"a": 4.061, "c": 10.136}, "sites": [["Ce", "2a", 0, 0, 0], ["Ni", "4d", 0, 0.5, 0.25], ["As", "4e", 0, 0, 0.3662]], "relaxed_in": "r²SCAN", "starting_structure": "a calculated one from the Materials Project"}, "values": {"mean_charges_e": {"Ce": 1.53, "Ni": -0.07, "As": -0.7}, "mean_basin_volumes_Å3": {"Ce": 20.0, "Ni": 12.6, "As": 19.2}}, "ground_state": {"method": "r²SCAN", "program": "our DFT code", "energy_above_hull_meV_per_atom": 38, "magnetic_order": "antiferromagnetic"}, "notes_on_the_results": {"notes": ["The remaining notes are on the crystal's structure and ground state.", "The crystal lies 38 meV per atom above another structure of this formula, one from the Materials Project in space group P4/nmm."]}, "run_times": {"this_property": ["Our DFT code, r²SCAN single point with Bader charges (20 atoms, 288 k-points, spin-polarised): 3.2 min on 16 vCPUs (AMD EPYC)."]}}